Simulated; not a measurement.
{"formula": "IrSb3S6", "space_group": "P2_1/m", "property": "refractive index and optical absorption", "method": {"name": "r²SCAN+rVV10 by independent particles, moved to HSE06's gap, without excitons, local fields, phonons or spin–orbit coupling", "program": "dft", "known_error": "In our tests on 54 crystals with direct gaps over 1.2 eV, it missed the refractive index measured below the gap by 3% on average, while Abbe numbers were about a quarter too high, and absorption near the edge was often only half the measured."}, "notes": ["Local fields would lower the index and the absorption most for light polarised perpendicular to its chains. If p, d or f levels of Ir and Sb form a band edge, spin–orbit coupling mixes them, which can brighten a weak or forbidden transition, though not one that parity forbids, and can shrink the spread between polarisations.", "The onsets share the error of HSE06's gap. In our tests on nine compounds of Pd, Pt or Ir without moments, none an oxide, fluoride or chloride, HSE06 missed the measured gap by 0.3 eV on average, either way.", "Coordinates of k are in the reciprocal axes of the conventional cell.", "The remaining notes are on the crystal's structure and ground state.", "Without spin–orbit coupling, a narrow gap in r²SCAN+rVV10 of a compound of Sb, Te, Hg or Tl can be too wide as well as too narrow."], "caution": "Some of these results are doubtful; see the notes after them.", "structure": {"cell": {"a": 8.81, "b": 3.704, "c": 13.868, "beta": 92.99}, "sites": [["Ir", "2e", 0.1659, 0.25, 0.0427], ["Sb", "2e", 0.3196, 0.25, 0.5308], ["Sb", "2e", 0.4943, 0.25, 0.8523], ["Sb", "2e", 0.9654, 0.25, 0.2831], ["S", "2e", 0.3201, 0.25, 0.1878], ["S", "2e", 0.5873, 0.25, 0.5921], ["S", "2e", 0.6763, 0.25, 0.0049], ["S", "2e", 0.692, 0.25, 0.3196], ["S", "2e", 0.9578, 0.25, 0.6038], ["S", "2e", 0.9874, 0.25, 0.9098]], "relaxed_in": "r²SCAN+rVV10", "starting_structure": "a calculated one from the Alexandria database"}, "values": {"refractive_index_at_long_wavelengths": 3.44, "electronic_permittivity": 11.8, "refractive_index_at_589_nm": 4.08, "refractive_index_at_589_nm_by_polarisation": {"at 24° from a": 3.81, "at 21° from c": 4.0, "along b": 4.43}, "birefringence_at_long_wavelengths": 0.437, "birefringence_at_589_nm": 0.617, "abbe_number": null, "onset_of_direct_absorption_at_1_per_μm_eV": 1.49, "onset_above_band_gap_eV": 0.22, "onset_of_direct_absorption_at_10_per_μm_eV": 1.95, "direct_absorption_at_589_nm_per_μm": 13, "efficiency_of_an_ideal_solar_cell_0.5_μm_thick_by_direct_absorption_percent": 27.2}, "ground_state": {"method": "r²SCAN+rVV10", "program": "dft", "energy_above_hull_meV_per_atom": 60, "magnetic_order": "none"}, "notes_on_the_results": {"notes": ["Every transition is moved up by 0.45 eV, which makes the least direct gap 1.34 eV, as in HSE06. The band gap in HSE06 is 1.27 eV, and without phonons nothing is absorbed between the two.", "The transition across r²SCAN+rVV10's least direct gap, at a point near k = (0.33, 0, 0.38), is weak: its Kane energy 2|p|²/m is 0.09 eV, as a mean over polarisations. The first transition at that point whose mean Kane energy is 1 eV or more lies 1.53 eV higher.", "Some polarisation reaches 1 per μm at 1.41 eV, and at 1.54 eV all of them do, a spread of 0.12 eV. The first polarisation lies at 26° from c and the last along b, 90° apart.", "Up to 8 eV, the mean ε₂, smoothed by 0.1 eV, has a peak of 15 at 4.1 eV.", "Light of 589 nm lies above the direct gap, so the index there is the real part of a complex one, which we haven't tested and which can change fast with the wavelength. The mean index rises by 0.0732 from 656 to 486 nm, for an Abbe number of 42.1, which doesn't count, since the crystal absorbs at or near those wavelengths.", "Sunlight (AM1.5G) offers 36.9 mA/cm² above the band gap of 1.27 eV, of which a film 500 nm thick on a mirror, with no reflection at its front, absorbs 30.6 by direct transitions. With only the radiative loss of a perfect absorber with that gap, a film's efficiency would be 27.2%."]}, "run_times": {"this_property": ["HSE06 single point with band energies (20 atoms, 36 k-points, bands at 12 k-points): 36 s on 32 vCPUs (AMD EPYC).", "r²SCAN+rVV10 single point with independent-particle optics (20 atoms, 72 k-points, 193 bands, k·p interpolation between the k-points): 38 s on 16 vCPUs (AMD EPYC).", "r²SCAN+rVV10 single point with independent-particle optics (20 atoms, 72 k-points, 1 k-point for the optics, 39 empty bands): 17 s on 16 vCPUs (AMD EPYC).", "Together these used 34 vCPU-minutes."]}}